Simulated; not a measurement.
{"formula": "NaTlZrF6", "space_group": "P-31c", "property": "electric field gradients and quadrupole couplings", "method": {"name": "r²SCAN", "program": "dft", "known_error": "In our tests on 74 crystals, 83 quadrupole couplings of various elements lay typically 10% from the measured ones, and within 25% four times in five, though small ones can be far off."}, "notes": ["The gradients are for atoms at rest. Vzz is the tensor's principal value of largest size. A coupling is the size of eQVzz/h, for the isotope's tabulated quadrupole moment Q (Stone, IAEA, INDC(NDS)-0833, 2021).", "Spin–orbit coupling is left out, which can move the gradients at and beside Tl. In our tests it moved some heavy elements' by next to nothing, and Bi's in Bi₂Se₃ by over half.", "We haven't compared a gradient at Tl with measurement, so the known error doesn't cover it.", "The remaining notes are on the crystal's structure and ground state.", "The gap of a halide in r²SCAN is typically 25 to 35% too narrow, by our tests.", "With spin–orbit coupling a gap in r²SCAN is usually too narrow, so it needn't be nearer the real one than the gap without."], "values": {"sites": {"Na": {"Vzz_1e21_V_per_m2": 0.39, "asymmetry": 0.0, "Vzz_axis": "along c", "isotope": "23Na", "quadrupole_coupling_size_MHz": 0.978, "highest_NQR_line_MHz": 0.489}, "Tl": {"Vzz_1e21_V_per_m2": -1.37, "asymmetry": 0.0}, "Zr": {"Vzz_1e21_V_per_m2": 2.37, "asymmetry": 0.0, "isotope": "91Zr", "quadrupole_coupling_size_MHz": 10.1, "highest_NQR_line_MHz": 3.03}, "F": {"Vzz_1e21_V_per_m2": 2.32, "asymmetry": 0.24}}}, "structure": {"cell": {"a": 5.864, "c": 11.368}, "sites": [["Na", "2c", "1/3", "2/3", 0.25], ["Tl", "2b", 0, 0, 0], ["Zr", "2d", "2/3", "1/3", 0.25], ["F", "12i", 0.0348, 0.3966, 0.6507]], "relaxed_in": "r²SCAN", "starting_structure": "a calculated one from the Alexandria database"}, "ground_state": {"method": "r²SCAN", "program": "dft", "energy_above_hull_meV_per_atom": 42, "magnetic_order": "none"}, "run_times": {"this_property": ["r²SCAN single point with electric field gradients (18 atoms, 150 k-points): 25 s on 4 vCPUs (Intel Xeon)."]}}